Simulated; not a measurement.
{"formula": "Mg11Pd4In9", "space_group": "Cmmm", "property": "relaxed structure and formation energy", "method": {"name": "r²SCAN", "program": "dft", "known_error": "On alloys and other crystals with few anions or none in our tests, it missed measured formation enthalpies by 0.05 eV per atom and volumes by 1.5% on average. Its competing phases and elements may have used any of our builds. Put on one zero, their energies agreed within 0.13 meV per atom in nine of ten, but about one magnetic run in fifty ended in another state."}, "notes": ["A learned potential took the relaxation's first steps, and DFT finished it. No distortion of lower symmetry was looked for, except any that an order of spins or orbitals brings, so the crystal may be unstable against one.", "The hull is built from a list of measured and predicted phases of these elements, in the same method. Most of those were relaxed by a learned potential and then loosely by DFT, which in a few left the potential's cell as it was.", "In our tests the cohesive energies of 22 transition metals missed by 0.4 eV per atom on average, and a compound carries its elements' errors in proportion.", "The states at the Fermi level are averaged over about 0.1 eV.", "A label such as Mg1 counts that element's sites, in the structure's order.", "The formation energy is relative to hcp Mg, fcc Pd (ferromagnetic in r²SCAN, unlike the real metal; the moments lower that metal by about 10 meV per Pd atom) and tetragonal In.", "Our list of phases has no other structure of this formula, so none was compared."], "structure": {"cell": {"a": 13.907, "b": 20.693, "c": 3.406}, "sites": [["Mg", "2a", 0, 0, 0], ["Mg", "4g", 0.3125, 0, 0], ["Mg", "4i", 0, 0.1559, 0], ["Mg", "4i", 0, 0.3734, 0], ["Mg", "8p", 0.2438, 0.1724, 0], ["Pd", "8q", 0.1495, 0.3995, 0.5], ["In", "2c", 0.5, 0, 0.5], ["In", "8q", 0.108, 0.2614, 0.5], ["In", "8q", 0.1473, 0.0735, 0.5]], "relaxed_in": "r²SCAN", "before_relaxation": {"source": "a calculated one from the Alexandria database", "space_group": "Cmmm", "cell": {"a": 14.032, "b": 20.704, "c": 3.459}, "sites": [["Mg", "2a", 0, 0, 0], ["Mg", "4g", 0.3116, 0, 0], ["Mg", "4i", 0, 0.1558, 0], ["Mg", "4i", 0, 0.3726, 0], ["Mg", "8p", 0.2454, 0.1728, 0], ["Pd", "8q", 0.1494, 0.3996, 0.5], ["In", "2c", 0.5, 0, 0.5], ["In", "8q", 0.1084, 0.26, 0.5], ["In", "8q", 0.1457, 0.0747, 0.5]]}}, "values": {"formation_energy_eV_per_atom": -0.354, "energy_above_hull_meV_per_atom": 6, "cohesive_energy_eV_per_atom": 2.72, "band_gap_eV": 0.0, "states_at_fermi_level_per_eV_per_atom": 0.29, "unenhanced_sommerfeld_coefficient_mJ_per_K2_per_mol_of_atoms": 0.68, "density_g_per_cm3": 5.85, "volume_Å3_per_atom": 20.42, "magnetic_order": "none", "dimensions_of_bonding": 3, "is_polar": false, "nearest_neighbours_Å": {"Mg–Pd": 2.7, "Pd–In": 2.88, "Mg–In": 2.98}, "neighbours": {"Mg1": "8 In at 3.07 Å and 4 Mg (2 at 3.23 and 2 at 3.41 Å) [cuboctahedron]", "Mg2 and Mg4": "4 Pd at 2.74 Å and 6 In at 3.11 to 3.24 Å", "Mg3": "8 In (4 at 3.15 and 4 at 3.16 Å) and 5 Mg (1 at 3.23 and 4 at 3.41 Å)", "Mg5": "2 Pd at 2.70 Å (78° apart), 6 In (2 at 2.98, 2 at 3.00 and 2 at 3.14 Å) and 4 Mg (1 at 3.22 and 3 at 3.41 Å)", "Pd": "6 Mg (2 at 2.70 and 4 at 2.74 Å) and 3 In (1 at 2.88, 1 at 2.92 and 1 at 2.94 Å)", "In1": "4 Pd at 2.94 Å, 8 Mg (4 at 3.11 and 4 at 3.12 Å) and 2 In at 3.41 Å", "In2": "1 Pd at 2.92 Å, 3 In (1 at 3.00 and 2 at 3.41 Å) and 8 Mg at 3.00 to 3.24 Å [distorted anticuboctahedron]", "In3": "1 Pd at 2.88 Å, 8 Mg at 2.98 to 3.24 Å and 3 In (1 at 3.04 and 2 at 3.41 Å) [distorted anticuboctahedron]"}, "shortest_distances_of_other_pairs_Å": {"Pd–Pd": 3.41}, "lowest_mixture_of_other_formulas": [{"formula": "Mg5Pd2In4", "space_group": "Pbam", "share_of_atoms": 0.917, "formation_energy_eV_per_atom": -0.38, "structure_is_from": "Alexandria"}, {"formula": "MgIn", "space_group": "P4/mmm", "share_of_atoms": 0.083, "formation_energy_eV_per_atom": -0.136, "structure_is_from": "the Materials Project"}], "energy_above_that_mixture_meV_per_atom": 6}, "notes_on_the_results": {"notes": ["The relaxed crystal is itself among the listed phases, one from Alexandria.", "No moments survive from a start with parallel spins."]}, "run_times": {"relaxation_and_ground_state": ["The learned potential PET-MAD, first guess at the structure, which DFT may not use (24 atoms): 17 s on 4 vCPUs (AMD EPYC).", "r²SCAN single point, 2 runs (24 atoms): 32 s (64 k-points, light settings) and 62 s (24 k-points, spin-polarised) on 4 vCPUs (Intel Xeon).", "r²SCAN single point, 2 runs (24 atoms): 9 s (64 k-points, spin-polarised, light settings) and 15 s (192 k-points) on 16 vCPUs (AMD EPYC).", "r²SCAN relaxation, 2 runs (24 atoms): 15 s (99 k-points, 5 steps) and 26 s (192 k-points, 6 steps) on 16 vCPUs (AMD EPYC).", "r²SCAN single point with band energies (24 atoms, 108 k-points, bands at 104 k-points): 53 s on 16 vCPUs (Intel Xeon).", "Together these used 39 vCPU-minutes."]}}